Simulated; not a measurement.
{"formula": "Sc2AlF9", "space_group": "P-3m1", "property": "elastic stiffness", "method": {"name": "r²SCAN, from the stresses under strains of about 1% with the atoms relaxed, at 0 K", "program": "dft", "known_error": "In our tests of r²SCAN on semiconductors and insulators without moments, the bulk modulus was typically 6% from the measured one (167 crystals), and the shear modulus 4%, mostly too high (57)."}, "notes": ["The constants are the independent ones, in Voigt's notation, with x along a and y in the plane of a and b.", "The first three moduli are a polycrystal's, as Hill's means of Reuss's and Voigt's bounds, and they give the sound speeds and the Debye temperature. The hydrostatic bulk modulus is a single crystal's, in the limit of zero pressure. The minimum conductivity is Cahill's estimate of what vibrations alone would carry in the same solid fully disordered, at high temperature, and isn't the crystal's.", "An elastically stable crystal can still have unstable vibrations.", "The remaining notes are on the crystal's structure and ground state.", "The gap of a halide in r²SCAN is typically 25 to 35% too narrow, by our tests."], "caution": "Some of these results are doubtful; see the notes after them.", "structure": {"cell": {"a": 5.486, "c": 6.748}, "sites": [["Sc", "2d", "1/3", "2/3", 0.3188], ["Al", "1a", 0, 0, 0], ["F", "3f", 0.5, 0, 0.5], ["F", "6i", 0.1561, 0.8439, 0.1531]], "relaxed_in": "r²SCAN", "starting_structure": "a calculated one, made by putting other elements into a structure from the Materials Project or the Crystallography Open Database and relaxing it with the learned potential PET-OMat"}, "values": {"bulk_modulus_GPa": 109, "shear_modulus_GPa": 51.5, "young_modulus_GPa": 133, "poisson_ratio": 0.3, "elastically_stable": true, "elastic_constants_GPa": {"C11": 176, "C12": 58.5, "C13": 91.3, "C33": 144, "C44": 91.7, "C14": -46.8}, "density_g_per_cm3": 2.72, "hydrostatic_bulk_modulus_GPa": 109, "bulk_modulus_bounds_GPa": [109, 109], "shear_modulus_bounds_GPa": [37.7, 65.4], "universal_anisotropy_index": 3.7, "bulk_over_shear_modulus": 2.11, "young_moduli_along_x_y_z_GPa": [87.6, 87.6, 72.4], "linear_compressibilities_along_x_y_z_per_TPa": [3.08, 3.08, 3.05], "longitudinal_sound_speed_km_per_s": 8.08, "transverse_sound_speed_km_per_s": 4.35, "mean_sound_speed_km_per_s": 4.86, "debye_temperature_K": 591, "minimum_lattice_thermal_conductivity_W_per_m_K": 1.6}, "ground_state": {"method": "r²SCAN", "program": "dft", "energy_above_hull_meV_per_atom": 6, "magnetic_order": "none"}, "notes_on_the_results": {"notes": ["The crystal is so anisotropic that its polycrystal's shear modulus, and what follows from that, is only a rough guide."]}, "run_times": {"this_property": ["r²SCAN relaxation in a fixed cell for the elastic constants, 4 runs (12 atoms, 135 k-points, 4 steps): 9 to 15 s each on 16 vCPUs (AMD EPYC), summing to 46 s."]}}